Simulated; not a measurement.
{"formula": "Ti2Mn2RhIrAl2", "space_group": "P-4m2", "property": "magnetocrystalline anisotropy and orbital moments", "method": {"name": "r²SCAN with spin–orbit coupling, in the projected form, by second variation, summed by tetrahedra", "program": "dft", "known_error": "On 20 ferromagnetic metals in our tests, given their measured structures and orders, it had the measured easy direction for 16 and the anisotropy constant within a factor of two for 10, but another order can reverse its sign. r²SCAN has no unique form for spins that can tilt. On 60 random magnets with small cells, in the DFT code but with smearing, older PAW data and coarser k-meshes, the spin–orbit part in its multicollinear form, which we trust less, differed from the projected form's by a median of 21%, and had the other sign for 6. In the projected form, second variation came within 10% of self-consistent runs for 56 of the 58 of those that had both."}, "notes": ["With so heavy an element, second variation can be a third off a self-consistent result.", "The anisotropy is for 0 K, and includes the dipolar energy. We haven't tested the orbital moments against measurements.", "The remaining notes are on the crystal's structure and ground state.", "r²SCAN can give a metal moments that are too large, or that the real one lacks, and can choose the wrong order."], "structure": {"cell": {"a": 4.23, "c": 6.183}, "sites": [["Ti", "2g", 0, 0.5, 0.2652], ["Mn", "1a", 0, 0, 0], ["Mn", "1c", 0.5, 0.5, 0.5], ["Rh", "1b", 0.5, 0.5, 0], ["Ir", "1d", 0, 0, 0.5], ["Al", "2g", 0, 0.5, 0.7404]], "relaxed_in": "r²SCAN", "starting_structure": "a calculated one from the Open Quantum Materials Database"}, "values": {"anisotropy_constant_MJ_per_m3": 0.39, "anisotropy_energy_meV_per_magnetic_atom": 0.27, "easy_axis": "c", "hard_axis": "b", "direction_is_clear_of_the_k_point_error": true, "orbital_moments_μB": {"spins along c": {"Ti": 0.002, "Mn1": 0.038, "Ir": 0.004}, "spins along a": {"Ti": 0.0, "Mn1": 0.038, "Ir": 0.009}}}, "ground_state": {"method": "r²SCAN", "program": "dft", "energy_above_hull_meV_per_atom": 25, "magnetic_order": "antiferromagnetic"}, "notes_on_the_results": {"notes": ["In the calculated order, spins are opposed in half of the Mn1–Mn1 pairs at 4.23 Å and in all at 5.98 Å. An element's sites are numbered as they come in the structure. The real crystal's pattern can be another.", "Spin–orbit coupling is added to the collinear state by second variation. In r²SCAN the spin moments within atomic spheres are Ti ±0.03 and 0.00; Mn1 ±3.49; Ir ±0.11 μB.", "The easiest direction is c. Spins along a cost 0.266 meV per magnetic atom more, and along b, the hardest, 0.850. The barrier between the first two is K = 0.386 MJ/m³, to within about 0.050 from the k-points and how they are summed. The order has less symmetry than the crystal, and this is for the domain whose spins are reversed by the shortest step along b and kept by that along a.", "In meV per magnetic atom, the energy along a less that along c is made of +0.347 from spin–orbit coupling in second variation with smearing, −0.070 from removing the smearing and −0.012 from the dipolar fields between the atoms (without a sample's shape). Half the change in each element's spin–orbit energy is Ti −0.030, Mn −0.371, Rh +0.179, Ir +0.528, Al −0.002. That splits what two elements cause together equally between them, and would add up to the first part if second order were exact.", "Orbital moments are means over a site's atoms, projected on orthogonalised (Löwdin) atomic orbitals, in second variation, and positive where parallel to the atom's spin.", "The dipolar part is summed over the spin density of the run without spin–orbit coupling. It leaves out each atom's field on itself, taking an atom to be all the points that lie nearest to it. With touching spheres as the atoms, it would be −0.014 meV per magnetic atom, in place of −0.012.", "In its projected form, r²SCAN sees the spin density only along the direction that is being tested, so a tilt of the spins away from that direction has no exchange field.", "The finest k-mesh has 2,000 points. The directions' energies are summed on it by tetrahedra, which have no smearing but converge more slowly with the k-mesh. The density, the spin and orbital moments and the elements' shares have a Gaussian smearing of 0.1 eV. The PAW data and the cutoff, of 627 eV, are the defaults of the DFT code."]}, "run_times": {"this_property": ["r²SCAN single point (16 atoms, 250 k-points, spin-polarised): 76 s on 8 vCPUs (Intel Xeon).", "NumPy and SciPy, dipolar sum over the spin density: 8 s on 8 vCPUs (Intel Xeon).", "r²SCAN single point with force-theorem magnetic anisotropy, continued from the converged state (16 atoms, 250 k-points, 2,000-point k-mesh for the non-self-consistent bands, spin-polarised): 16 min on 8 vCPUs (Intel Xeon).", "Together these used 2.3 vCPU-hours."]}}